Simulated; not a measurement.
{"formula": "C31H34Co3O6P3", "space_group": "P1", "property": "electric field gradients and quadrupole couplings", "method": {"name": "r²SCAN+rVV10", "program": "dft", "known_error": "In our tests on 74 crystals, 83 quadrupole couplings of various elements lay typically 10% from the measured ones, and within 25% four times in five, though small ones can be far off."}, "notes": ["The gradients are for atoms at rest. Vzz is the tensor's principal value of largest size. A coupling is the size of eQVzz/h, for the isotope's tabulated quadrupole moment Q (Stone, IAEA, INDC(NDS)-0833, 2021). A site's number counts its element's sites in the structure's order.", "Our tests had no ²H. Where water or a CH₃, NH₃ or NH₄ group turns, a measured coupling is an average, and can be far smaller.", "The remaining notes are on the crystal's structure and ground state.", "In a crystal of molecules, the gap in r²SCAN+rVV10 was typically 35 to 45% narrower than by G₀W₀ in our tests."], "caution": "Some of these results are doubtful; see the notes after them.", "structure": {"cell": {"a": 9.81, "b": 10.08, "c": 10.166, "alpha": 113.28, "beta": 114.48, "gamma": 95.73}, "sites": [["Co", "1a", 0.0081, 0.0091, 0.002], ["Co", "1a", 0.0593, 0.8212, 0.0933], ["Co", "1a", 0.9051, 0.978, 0.1708], ["H", "1a", 0.0081, 0.377, 0.7435], ["H", "1a", 0.0306, 0.3689, 0.016], ["H", "1a", 0.0365, 0.5242, 0.1829], ["H", "1a", 0.0867, 0.1605, 0.7758], ["H", "1a", 0.1352, 0.9894, 0.7338], ["H", "1a", 0.1772, 0.5429, 0.8689], ["H", "1a", 0.1985, 0.5359, 0.1474], ["H", "1a", 0.1976, 0.6983, 0.4394], ["H", "1a", 0.2697, 0.5132, 0.5403], ["H", "1a", 0.3341, 0.9734, 0.627], ["H", "1a", 0.3352, 0.2253, 0.5956], ["H", "1a", 0.4262, 0.5201, 0.3351], ["H", "1a", 0.4611, 0.2945, 0.4545], ["H", "1a", 0.4719, 0.6047, 0.827], ["H", "1a", 0.4785, 0.7454, 0.1201], ["H", "1a", 0.4828, 0.0406, 0.1727], ["H", "1a", 0.5348, 0.0668, 0.9165], ["H", "1a", 0.4912, 0.318, 0.8971], ["H", "1a", 0.5683, 0.366, 0.219], ["H", "1a", 0.5675, 0.7792, 0.5664], ["H", "1a", 0.6252, 0.6647, 0.0935], ["H", "1a", 0.6483, 0.1685, 0.2062], ["H", "1a", 0.6566, 0.0326, 0.72], ["H", "1a", 0.6738, 0.8108, 0.2884], ["H", "1a", 0.6724, 0.1037, 0.3496], ["H", "1a", 0.7027, 0.0383, 0.5705], ["H", "1a", 0.7389, 0.45, 0.6101], ["H", "1a", 0.7577, 0.7513, 0.8472], ["H", "1a", 0.7705, 0.4709, 0.0536], ["H", "1a", 0.8086, 0.188, 0.779], ["H", "1a", 0.8592, 0.4696, 0.3462], ["H", "1a", 0.9822, 0.003, 0.5715], ["H", "1a", 1.0029, 0.7296, 0.5789], ["H", "1a", 1.0042, 0.5394, 0.7143], ["C", "1a", 0.0383, 0.0366, 0.7025], ["C", "1a", 0.0485, 0.501, 0.8058], ["C", "1a", 0.0702, 0.4927, 0.0879], ["C", "1a", 0.1299, 0.8696, 0.9665], ["C", "1a", 0.1736, 0.1618, 0.0875], ["C", "1a", 0.252, 0.8613, 0.246], ["C", "1a", 0.2874, 0.7376, 0.5655], ["C", "1a", 0.3274, 0.6347, 0.6224], ["C", "1a", 0.3634, 0.8929, 0.6718], ["C", "1a", 0.4417, 0.6868, 0.7852], ["C", "1a", 0.4769, 0.9453, 0.8349], ["C", "1a", 0.4581, 0.2941, 0.6649], ["C", "1a", 0.5158, 0.8426, 0.8937], ["C", "1a", 0.5287, 0.3328, 0.5857], ["C", "1a", 0.5521, 0.5665, 0.3874], ["C", "1a", 0.5457, 0.3461, 0.8338], ["C", "1a", 0.6033, 0.7691, 0.1559], ["C", "1a", 0.6097, 0.0711, 0.2187], ["C", "1a", 0.6328, 0.4793, 0.3233], ["C", "1a", 0.6327, 0.7128, 0.5191], ["C", "1a", 0.6864, 0.4209, 0.6742], ["C", "1a", 0.7038, 0.4337, 0.9226], ["C", "1a", 0.7521, 0.0654, 0.6994], ["C", "1a", 0.7765, 0.4703, 0.8432], ["C", "1a", 0.7955, 0.5378, 0.3946], ["C", "1a", 0.7953, 0.7744, 0.5879], ["C", "1a", 0.8644, 0.8364, 0.9586], ["C", "1a", 0.8766, 0.6846, 0.5267], ["C", "1a", 0.8942, 0.1228, 0.0861], ["C", "1a", 0.973, 0.8343, 0.2369], ["C", "1a", 0.9905, 0.1309, 0.3699], ["P", "1a", 0.6632, 0.9128, 0.108], ["P", "1a", 0.8973, 0.9698, 0.7533], ["P", "1a", 0.9858, 0.5784, 0.9577], ["O", "1a", 0.0437, 0.2377, 0.4973], ["O", "1a", 0.2072, 0.8409, 0.9033], ["O", "1a", 0.2865, 0.2545, 0.1336], ["O", "1a", 0.3798, 0.8864, 0.3441], ["O", "1a", 0.8461, 0.2264, 0.0955], ["O", "1a", 0.971, 0.7817, 0.3207]], "relaxed_in": "r²SCAN+rVV10", "starting_structure": "a measured one from the Crystallography Open Database"}, "values": {"sites": {"Co1": {"Vzz_1e21_V_per_m2": -4.39, "asymmetry": 0.81, "Vzz_axis": "at 60° to its shortest bond (to C)", "isotope": "59Co", "quadrupole_coupling_size_MHz": 44.6, "highest_NQR_line_MHz": 8.88}, "Co2": {"Vzz_1e21_V_per_m2": -4.22, "asymmetry": 0.67, "Vzz_axis": "at 60° to its shortest bond (to C)", "isotope": "59Co", "quadrupole_coupling_size_MHz": 42.8, "highest_NQR_line_MHz": 8.74}, "Co3": {"Vzz_1e21_V_per_m2": -4.69, "asymmetry": 0.65, "Vzz_axis": "at 61° to its shortest bond (to C)", "isotope": "59Co", "quadrupole_coupling_size_MHz": 47.6, "highest_NQR_line_MHz": 9.75}, "H1": {"Vzz_1e21_V_per_m2": 2.84, "asymmetry": 0.0, "isotope": "2H", "quadrupole_coupling_size_MHz": 0.197, "highest_NQR_line_MHz": 0.148}, "H2": {"Vzz_1e21_V_per_m2": 2.84, "asymmetry": 0.01, "isotope": "2H", "quadrupole_coupling_size_MHz": 0.196, "highest_NQR_line_MHz": 0.148}, "H3": {"Vzz_1e21_V_per_m2": 2.84, "asymmetry": 0.01, "isotope": "2H", "quadrupole_coupling_size_MHz": 0.196, "highest_NQR_line_MHz": 0.148}, "H4": {"Vzz_1e21_V_per_m2": 2.84, "asymmetry": 0.01, "isotope": "2H", "quadrupole_coupling_size_MHz": 0.196, "highest_NQR_line_MHz": 0.148}, "H5": {"Vzz_1e21_V_per_m2": 2.77, "asymmetry": 0.0, "isotope": "2H", "quadrupole_coupling_size_MHz": 0.192, "highest_NQR_line_MHz": 0.144}, "H6": {"Vzz_1e21_V_per_m2": 2.83, "asymmetry": 0.01, "isotope": "2H", "quadrupole_coupling_size_MHz": 0.196, "highest_NQR_line_MHz": 0.148}, "H7": {"Vzz_1e21_V_per_m2": 2.82, "asymmetry": 0.01, "isotope": "2H", "quadrupole_coupling_size_MHz": 0.195, "highest_NQR_line_MHz": 0.147}, "H8": {"Vzz_1e21_V_per_m2": 2.92, "asymmetry": 0.06, "isotope": "2H", "quadrupole_coupling_size_MHz": 0.201, "highest_NQR_line_MHz": 0.154}, "H9": {"Vzz_1e21_V_per_m2": 2.88, "asymmetry": 0.06, "isotope": "2H", "quadrupole_coupling_size_MHz": 0.199, "highest_NQR_line_MHz": 0.152}, "H10": {"Vzz_1e21_V_per_m2": 2.89, "asymmetry": 0.06, "isotope": "2H", "quadrupole_coupling_size_MHz": 0.2, "highest_NQR_line_MHz": 0.153}, "H11": {"Vzz_1e21_V_per_m2": 2.89, "asymmetry": 0.06, "isotope": "2H", "quadrupole_coupling_size_MHz": 0.2, "highest_NQR_line_MHz": 0.153}, "H12": {"Vzz_1e21_V_per_m2": 2.92, "asymmetry": 0.05, "isotope": "2H", "quadrupole_coupling_size_MHz": 0.202, "highest_NQR_line_MHz": 0.154}, "H13": {"Vzz_1e21_V_per_m2": 2.87, "asymmetry": 0.06, "isotope": "2H", "quadrupole_coupling_size_MHz": 0.198, "highest_NQR_line_MHz": 0.151}, "H14": {"Vzz_1e21_V_per_m2": 2.86, "asymmetry": 0.07, "isotope": "2H", "quadrupole_coupling_size_MHz": 0.198, "highest_NQR_line_MHz": 0.152}, "H15": {"Vzz_1e21_V_per_m2": 2.83, "asymmetry": 0.01, "isotope": "2H", "quadrupole_coupling_size_MHz": 0.196, "highest_NQR_line_MHz": 0.147}, "H16": {"Vzz_1e21_V_per_m2": 2.82, "asymmetry": 0.0, "isotope": "2H", "quadrupole_coupling_size_MHz": 0.195, "highest_NQR_line_MHz": 0.146}, "H17": {"Vzz_1e21_V_per_m2": 2.87, "asymmetry": 0.08, "isotope": "2H", "quadrupole_coupling_size_MHz": 0.198, "highest_NQR_line_MHz": 0.152}, "H18": {"Vzz_1e21_V_per_m2": 2.89, "asymmetry": 0.06, "isotope": "2H", "quadrupole_coupling_size_MHz": 0.199, "highest_NQR_line_MHz": 0.153}, "H19": {"Vzz_1e21_V_per_m2": 2.92, "asymmetry": 0.05, "isotope": "2H", "quadrupole_coupling_size_MHz": 0.202, "highest_NQR_line_MHz": 0.154}, "H20": {"Vzz_1e21_V_per_m2": 2.85, "asymmetry": 0.07, "isotope": "2H", "quadrupole_coupling_size_MHz": 0.197, "highest_NQR_line_MHz": 0.151}, "H21": {"Vzz_1e21_V_per_m2": 2.83, "asymmetry": 0.01, "isotope": "2H", "quadrupole_coupling_size_MHz": 0.196, "highest_NQR_line_MHz": 0.147}, "H22": {"Vzz_1e21_V_per_m2": 2.84, "asymmetry": 0.0, "isotope": "2H", "quadrupole_coupling_size_MHz": 0.197, "highest_NQR_line_MHz": 0.148}, "H23": {"Vzz_1e21_V_per_m2": 2.82, "asymmetry": 0.0, "isotope": "2H", "quadrupole_coupling_size_MHz": 0.195, "highest_NQR_line_MHz": 0.147}, "H24": {"Vzz_1e21_V_per_m2": 2.82, "asymmetry": 0.01, "isotope": "2H", "quadrupole_coupling_size_MHz": 0.195, "highest_NQR_line_MHz": 0.147}, "H25": {"Vzz_1e21_V_per_m2": 2.84, "asymmetry": 0.01, "isotope": "2H", "quadrupole_coupling_size_MHz": 0.196, "highest_NQR_line_MHz": 0.147}, "H26": {"Vzz_1e21_V_per_m2": 2.84, "asymmetry": 0.01, "isotope": "2H", "quadrupole_coupling_size_MHz": 0.196, "highest_NQR_line_MHz": 0.148}, "H27": {"Vzz_1e21_V_per_m2": 2.84, "asymmetry": 0.07, "isotope": "2H", "quadrupole_coupling_size_MHz": 0.196, "highest_NQR_line_MHz": 0.151}, "H28": {"Vzz_1e21_V_per_m2": 2.87, "asymmetry": 0.0, "isotope": "2H", "quadrupole_coupling_size_MHz": 0.198, "highest_NQR_line_MHz": 0.149}, "H29": {"Vzz_1e21_V_per_m2": 2.86, "asymmetry": 0.08, "isotope": "2H", "quadrupole_coupling_size_MHz": 0.198, "highest_NQR_line_MHz": 0.152}, "H30": {"Vzz_1e21_V_per_m2": 2.85, "asymmetry": 0.01, "isotope": "2H", "quadrupole_coupling_size_MHz": 0.197, "highest_NQR_line_MHz": 0.148}, "H31": {"Vzz_1e21_V_per_m2": 2.85, "asymmetry": 0.06, "isotope": "2H", "quadrupole_coupling_size_MHz": 0.197, "highest_NQR_line_MHz": 0.151}, "H32": {"Vzz_1e21_V_per_m2": 2.82, "asymmetry": 0.01, "isotope": "2H", "quadrupole_coupling_size_MHz": 0.195, "highest_NQR_line_MHz": 0.147}, "H33": {"Vzz_1e21_V_per_m2": 2.84, "asymmetry": 0.08, "isotope": "2H", "quadrupole_coupling_size_MHz": 0.196, "highest_NQR_line_MHz": 0.151}, "H34": {"Vzz_1e21_V_per_m2": 2.82, "asymmetry": 0.0, "isotope": "2H", "quadrupole_coupling_size_MHz": 0.195, "highest_NQR_line_MHz": 0.146}, "C1": {"Vzz_1e21_V_per_m2": 0.66, "asymmetry": 0.49}, "C2": {"Vzz_1e21_V_per_m2": 0.7, "asymmetry": 0.31}, "C3": {"Vzz_1e21_V_per_m2": 0.58, "asymmetry": 0.17}, "C4": {"Vzz_1e21_V_per_m2": -5.15, "asymmetry": 0.67}, "C5": {"Vzz_1e21_V_per_m2": -6.63, "asymmetry": 0.12}, "C6": {"Vzz_1e21_V_per_m2": -6.66, "asymmetry": 0.13}, "C7": {"Vzz_1e21_V_per_m2": 3.07, "asymmetry": 0.08}, "C8": {"Vzz_1e21_V_per_m2": 3.01, "asymmetry": 0.17}, "C9": {"Vzz_1e21_V_per_m2": 2.93, "asymmetry": 0.17}, "C10": {"Vzz_1e21_V_per_m2": 2.88, "asymmetry": 0.09}, "C11": {"Vzz_1e21_V_per_m2": 2.72, "asymmetry": 0.12}, "C12": {"Vzz_1e21_V_per_m2": 3.09, "asymmetry": 0.12}, "C13": {"Vzz_1e21_V_per_m2": 2.41, "asymmetry": 0.43}, "C14": {"Vzz_1e21_V_per_m2": 3.07, "asymmetry": 0.12}, "C15": {"Vzz_1e21_V_per_m2": 3.05, "asymmetry": 0.1}, "C16": {"Vzz_1e21_V_per_m2": 2.86, "asymmetry": 0.21}, "C17": {"Vzz_1e21_V_per_m2": 0.74, "asymmetry": 0.14}, "C18": {"Vzz_1e21_V_per_m2": 0.64, "asymmetry": 0.37}, "C19": {"Vzz_1e21_V_per_m2": 3.08, "asymmetry": 0.13}, "C20": {"Vzz_1e21_V_per_m2": 3.04, "asymmetry": 0.11}, "C21": {"Vzz_1e21_V_per_m2": 2.99, "asymmetry": 0.1}, "C22": {"Vzz_1e21_V_per_m2": 2.87, "asymmetry": 0.08}, "C23": {"Vzz_1e21_V_per_m2": 0.75, "asymmetry": 0.17}, "C24": {"Vzz_1e21_V_per_m2": 2.42, "asymmetry": 0.43}, "C25": {"Vzz_1e21_V_per_m2": 2.96, "asymmetry": 0.14}, "C26": {"Vzz_1e21_V_per_m2": 2.4, "asymmetry": 0.45}, "C27": {"Vzz_1e21_V_per_m2": -2.24, "asymmetry": 0.08}, "C28": {"Vzz_1e21_V_per_m2": 3.01, "asymmetry": 0.1}, "C29": {"Vzz_1e21_V_per_m2": -5.14, "asymmetry": 0.67}, "C30": {"Vzz_1e21_V_per_m2": -5.17, "asymmetry": 0.67}, "C31": {"Vzz_1e21_V_per_m2": -6.63, "asymmetry": 0.13}, "P1": {"Vzz_1e21_V_per_m2": -7.1, "asymmetry": 0.14}, "P2": {"Vzz_1e21_V_per_m2": -7.01, "asymmetry": 0.14}, "P3": {"Vzz_1e21_V_per_m2": -7.32, "asymmetry": 0.2}, "O1": {"Vzz_1e21_V_per_m2": 1.33, "asymmetry": 0.37, "isotope": "17O", "quadrupole_coupling_size_MHz": 0.825, "highest_NQR_line_MHz": 0.241}, "O2": {"Vzz_1e21_V_per_m2": -4.32, "asymmetry": 0.63, "isotope": "17O", "quadrupole_coupling_size_MHz": 2.68, "highest_NQR_line_MHz": 0.753}, "O3": {"Vzz_1e21_V_per_m2": 1.25, "asymmetry": 0.36, "isotope": "17O", "quadrupole_coupling_size_MHz": 0.775, "highest_NQR_line_MHz": 0.227}, "O4": {"Vzz_1e21_V_per_m2": 1.48, "asymmetry": 0.48, "isotope": "17O", "quadrupole_coupling_size_MHz": 0.917, "highest_NQR_line_MHz": 0.264}, "O5": {"Vzz_1e21_V_per_m2": -4.39, "asymmetry": 0.44, "isotope": "17O", "quadrupole_coupling_size_MHz": 2.72, "highest_NQR_line_MHz": 0.787}, "O6": {"Vzz_1e21_V_per_m2": -4.22, "asymmetry": 0.55, "isotope": "17O", "quadrupole_coupling_size_MHz": 2.61, "highest_NQR_line_MHz": 0.744}}}, "ground_state": {"method": "r²SCAN+rVV10", "program": "dft", "energy_above_hull_meV_per_atom": 220, "magnetic_order": "none"}, "notes_on_the_results": {"notes": ["By Löwdin's projections, Co1's d orbitals hold 7.84 electrons, and dxy + dx²−y² − (dxz + dyz)/2 − dz² is −0.23, with z along the axis of Vzz; Co2's d orbitals hold 7.85 electrons, and dxy + dx²−y² − (dxz + dyz)/2 − dz² is −0.24, with z along the axis of Vzz; Co3's d orbitals hold 7.85 electrons, and dxy + dx²−y² − (dxz + dyz)/2 − dz² is −0.24, with z along the axis of Vzz. These counts move charge from anions to cations, so they compare only between sites with like neighbours, and to about 0.03 electron. A positive imbalance makes Vzz more positive, but uneven p orbitals, which aren't counted, often outweigh it.", "Where the asymmetry is near 1, Vzz's sign and axis say little.", "The remaining notes are on the crystal's structure and ground state.", "The crystal's relaxation moved far from the starting structure.", "Its volume ends 7% smaller than in the measured structure from which it began. The calculation leaves out thermal and zero-point expansion."]}, "run_times": {"this_property": ["r²SCAN+rVV10 single point with electric field gradients (77 atoms, 4×4×4 k-mesh): 1.9 min on 16 vCPUs (Intel Xeon).", "r²SCAN+rVV10 single point (77 atoms, 4×4×4 k-mesh): 5.6 min on 16 vCPUs (Intel Xeon).", "Together these used 2.0 vCPU-hours."]}}